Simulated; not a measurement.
{"material": "amorphous La₀.₈Mg₀.₂O₁.₄ on Ga₂AsSb", "family": "amorphous insulators on silicon, germanium and other cubic channels", "design": {"channel": "Ga2AsSb", "host": "La", "guest": "Mg", "share": 0.2, "nitrogen": 0}, "what": "band alignment of amorphous La₀.₈Mg₀.₂O₁.₄ and Ga₂AsSb(001), as the mean of 10 stacks", "method": "A stack is periodic, with two abrupt interfaces on Ga₂AsSb(001), and has no native oxide, interlayer, hydrogen or fixed charge. Both of the channel's faces end in Ga. The insulator has just enough extra anions to take the electrons of the faces' cut bonds. The channel is an unstrained, ordered cell of eight atoms, and not a random alloy. The insulator was melted and quenched between the faces by the learned potential PET-MAD, with every mass set to 25 u, under restraints that keep the channel whole, its back bonds free of anions, the anions apart and the film unpolarised. Then r²SCAN relaxed it for up to about eight steps at one k-point, with the channel's inner planes held, and lined up the two sides by the potentials at their atoms. The insulator's edges are medians over 6 cells of the glass alone, which PET-MAD quenched and r²SCAN relaxed. They are from PBE0 with 1/ε∞ of exact exchange, in one snapshot of PET-MAD's zero-point and 300 K vibrations. The channel's edges are HSE06's at r²SCAN's lattice, with the valence edge raised as spin–orbit coupling raises r²SCAN's. The code is our DFT code, but for the channel's lattice and spin–orbit shift and the glass's ε∞, which are VASP's. The optical permittivity is from r²SCAN in VASP.", "check_against_measurements": {"summary": "This method failed its check, against internal photoemission from one group on 12 channels and photoemission from seven groups on silicon. Between channels, a change in the insulator's conduction edge over the channel's valence edge was 0.68 eV off (root mean square), where 0.5 was allowed and predicting no change gives 0.70. A change of insulator was 0.69 eV off for electrons, against 0.64, and 0.87 for holes, against 0.92. Without silica, both were about twice as far off as predicting no change. Against internal photoemission, the conduction edges of insulators other than silica lay 0.5 eV too low on silicon, on average, and 0.5 eV too high on germanium. Barriers for holes were 0.7 eV too high on average, and Al₂O₃'s and HfO₂'s on silicon 0.9 to 2.3 eV too high. Nine of the alloy channels weren't compared, SiGe among them. The channel's gap, which the barrier for electrons subtracts, is unchecked, as are the density, the permittivity and the bonds.", "properties": {}}, "caveats": ["The potential feels no long-range field, and it sets where the ions near the interface end up, and so the interface's dipole. Melting eight pairs again in r²SCAN moved their mean barriers by up to 0.7 eV, and the standard errors leave that out.", "A stack has a gap if r²SCAN gives it over 0.3 eV at its one k-point. The others are averaged in, and the mean is unsound if they are the majority.", "By our own rule, a cell is partly crystallised if its cations' strongest Bragg peak is over half a perfect crystal's. Glassy ones have 0.15 to 0.4 of it, and some lie between.", "The hybrid's gaps of these glasses can miss those of real films by about 2 eV either way. Silica's is 9.9 eV against a measured 8.9 (Afanas'ev and Stesmans, 2000)."], "percent_of_stacks_with_a_gap": 80.0, "channel_gap_ev": 0.405, "values": {"electron_barrier_ev": 2.457, "hole_barrier_ev": 2.331, "insulator_gap_ev": 5.193, "density_g_cm3": 5.582, "optical_permittivity": 3.969}, "standard_errors_of_sampling": {"electron_barrier_ev": 0.099, "hole_barrier_ev": 0.095, "insulator_gap_ev": 0.051, "density_g_cm3": 0.07, "optical_permittivity": 0.057}, "standard_deviation_between_stacks_ev": 0.266, "with_the_glass_edges_from": {"r2scan": {"electron_barrier_ev": 1.898, "hole_barrier_ev": 1.381}, "hse06": {"electron_barrier_ev": 2.189, "hole_barrier_ev": 2.061}, "dielectric_dependent_pbe0_at_rest": {"electron_barrier_ev": 2.529, "hole_barrier_ev": 2.494}}, "partly_crystallised_but_counted_with_the_rest": {"stacks": "0 of 10", "cells_of_the_glass": "0 of 6"}, "definitions": "The barrier for holes is the channel's valence edge less the insulator's, and that for electrons is the insulator's conduction edge less the channel's. By our own rule, the glass's valence edge passes over one filled level for every 20 anions, which in oxides usually puts it 0.2 to 0.7 eV under the highest, and with nitrogen can put it further. Its conduction edge passes over up to as many empty levels that are spread over fewer than ten atoms.", "run_times": ["r²SCAN and HSE06 on the channel's crystal in our DFT code (8 atoms): 91 s on 16 vCPUs (AMD EPYC).", "melt, quench and vibrations of the glass with PET-MAD, 6 runs (96 atoms): 672 to 782 s each on 4 vCPUs (Intel Xeon).", "r²SCAN relaxation of the glass in our DFT code, 6 runs (96 atoms): 94 to 1,003 s each on 16 vCPUs (AMD EPYC).", "levels of the glass in our DFT code, once with HSE06 and twice with dielectric-dependent PBE0, 6 runs (96 atoms): 298 to 543 s each on 16 vCPUs (AMD EPYC, Intel Xeon).", "melt and quench of the insulator on the channel with PET-MAD, 10 runs (232 atoms): 856 to 1,447 s each on 16 vCPUs (AMD EPYC, Intel Xeon).", "r²SCAN relaxation of the stack in our DFT code, 10 runs (232 atoms): 321 to 669 s each on 16 vCPUs (Intel Xeon)."]}